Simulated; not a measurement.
{"formula": "CaLaAgF6", "space_group": "P3", "property": "Pockels effect", "method": {"name": "r²SCAN perturbation theory for χ⁽²⁾, the Raman tensors, the Born charges and the vibrations at Γ, in a clamped cell at 0 K and at low optical frequency", "program": "The DFT code, with our own scripts for combining those by Veithen, Gonze and Ghosez's formula", "known_error": "The error of these figures isn't known, since our tests against measurement counted no such run."}, "notes": ["The remaining notes are on the crystal's structure and ground state.", "r²SCAN puts Cu's and Ag's filled d levels too high, so such a compound's gap is typically 1 to 2 eV too narrow, and can close."], "caution": "Some of these results are doubtful; see the notes after them.", "values": {"largest_r_pm_per_V": null, "largest_n3r_pm_per_V": null, "largest_n3r_over_the_permittivity_along_the_field_pm_per_V": null}, "structure": {"cell": {"a": 6.218, "c": 3.694}, "sites": [["Ag", "1a", 0, 0, 0], ["Ca", "1b", "1/3", "2/3", 0.398], ["La", "1c", "2/3", "1/3", 0.8902], ["F", "3d", 0.0885, 0.6808, 0.8964], ["F", "3d", 0.3902, 0.0828, 0.3924]], "relaxed_in": "r²SCAN", "starting_structure": "a calculated one, made by putting other elements into a structure from the Materials Project or the Crystallography Open Database and relaxing it with the learned potential PET-OMat"}, "ground_state": {"method": "r²SCAN", "program": "dft", "energy_above_hull_meV_per_atom": 15, "magnetic_order": "none"}, "notes_on_the_results": {"notes": ["This run failed a check, so its figures are only in these notes, as calculated, and aren't given as values. A polar vibration, at 17 cm⁻¹, is too near zero to tell whether the crystal would distort, since for such a vibration a real frequency under 20 cm⁻¹ can't be told from an imaginary one. That vibration's kinetic energy is 73% Ag and 15% La. The polar vibrations' springs are so weak, above all that of the one at 17 cm⁻¹, that an error of 0.06 eV/Å² in the force constants could change the result by more than a quarter.", "The electrons' response keeps r²SCAN's own gap, which is about 4.0 eV on its k-mesh, though a mesh can miss the band edges. The cell is clamped, as above its acoustic resonances, so the part that a piezoelectric strain adds is left out.", "r in pm/V, with its electrons' and its ions' parts in brackets, and x along a and z along c: r₃₃ = +4.45 (+0.17, +4.28), r₁₃ = +2.45 (−0.04, +2.49), r₁₁ = +0.35 (+0.29, +0.05), r₂₂ = +0.34 (−0.16, +0.50), r₅₁ = −0.20 (−0.04, −0.16), r₄₁ = −0.05 (0.00, −0.05), and symmetry gives the rest.", "The largest coefficient for any polarisation of the light and direction of the field is 4.45 pm/V, for light polarised along c and a field along c. The clamped permittivity along that field is 24.4.", "Of that coefficient, taken as positive, the electrons give +0.17 pm/V and the ions +4.28. The ions' largest part comes from the vibration at 17 cm⁻¹ (+3.93 pm/V, with its kinetic energy 73% on Ag and 15% on La). With the force constants stiffer by an assumed error of 0.06 eV/Å², the largest r would be about 2.75 pm/V. With them as much softer, it could change far more.", "The electrons' refractive index n at low frequency is 1.638 for light polarised across c and 1.647 along it. A field E changes the refractive index n by −n³rE/2.", "The product n³r reaches 19.9 pm/V, for about the same light and field as r.", "The ratio of n³r to the clamped permittivity along the field reaches 0.85 pm/V, for light polarised at θ = 6° from z and φ = 52° from x, and a field at θ = 42° from z and φ = −142° from x. There n is 1.647, the clamped permittivity is 17.4, and r is 3.32 pm/V, of which the electrons give +0.13 pm/V and the ions +3.19. The ions' largest part comes from the vibration at 17 cm⁻¹ (+2.91 pm/V, with its kinetic energy 73% on Ag and 15% on La). With the force constants stiffer by an assumed error of 0.06 eV/Å², the r in the largest n³r over the permittivity would be about 2.07 pm/V. With them as much softer, it could change far more."]}, "run_times": {"this_property": ["r²SCAN DFPT Raman tensors and χ⁽²⁾ with their ground state (9 atoms, 45 k-points, further k-points of its own for the field's response): 47 s on 16 vCPUs (AMD EPYC).", "r²SCAN DFPT Γ-point phonons, permittivity and Born charges with their ground state (9 atoms, 72 k-points, further k-points of its own for the field's response): 23 s on 16 vCPUs (AMD EPYC).", "Together these used 19 vCPU-minutes."]}}